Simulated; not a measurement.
{"formula": "CuPO4", "space_group": "Pnma", "property": "magnetic ground state among collinear orders", "method": {"name": "r²SCAN", "program": "dft", "known_error": "On insulators without a U in our tests, it told rightly whether a magnet has a net moment or is an antiferromagnet in 124 of 135, missed measured ordered moments by 0.4 μB on average, and gave an order to 9 of 22 that really have none. Its competing phases and elements may have used one too. Put on one zero, their energies agreed within 0.13 meV per atom in nine of ten, but about one magnetic run in fifty ended in another state."}, "caution": "Some of these results are doubtful; see the notes after them.", "values": {"magnetic_order": "none", "kind_of_order_is_decided_in_this_method": true, "net_moment_μB_per_formula_unit": 0.0}, "structure": {"cell": {"a": 9.815, "b": 5.933, "c": 5.326}, "sites": [["Cu", "4c", 0.1864, 0.25, 0.1256], ["P", "4c", 0.3853, 0.25, 0.5416], ["O", "4c", 0.0406, 0.25, 0.9194], ["O", "4c", 0.3591, 0.25, 0.258], ["O", "8d", 0.1811, 0.5527, 0.1849]], "relaxed_in": "r²SCAN", "starting_structure": "a calculated one from the Materials Project"}, "ground_state": {"method": "r²SCAN", "program": "dft", "energy_above_hull_meV_per_atom": 96}, "notes_on_the_results": {"notes": ["Another structure of this formula, one built by analogy with a form of AuPO₄, in space group C2/c, lies 22 meV per atom below the crystal.", "No lower state came from starting with parallel or opposed spins.", "In r²SCAN, a gap as narrow as this crystal's is often half the real one, or less."]}}